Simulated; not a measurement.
{"formula": "Nd2Te5", "space_group": "Cmcm", "property": "Bader charges", "method": {"name": "r²SCAN+rVV10, with Bader's analysis of the density", "program": "our DFT code", "known_error": "In our tests on ten compounds of lanthanides with 4f in the core, our DFT code's charge on the lanthanide was 0.03 to 0.08 e higher than VASP's, and no other element's differed by more."}, "notes": ["Sites are numbered by element in the order of the structure's list, and are given only where an element's atoms differ by 0.05 e or more.", "A Bader charge is not an oxidation state: in a salt it's usually smaller, and in an alloy it also counts how the atoms share the space.", "Our own script averages the atoms' charges, and gives any maximum of the density on a bond between two like atoms of a non-metal or metalloid to those atoms.", "Electrons between the atoms, as in an electride, count as an atom's unless the density has a maximum there.", "The values leave out spin–orbit coupling.", "The remaining notes are on the crystal's structure and ground state.", "Nd is calculated as trivalent, with its 4f electrons held in the core, so their moment and levels are left out. Its PAW file is pslibrary's, regenerated with an added f projector that was set by agreement with VASP.", "The ground state's values with spin–orbit coupling are our DFT code's without it, plus the changes that VASP finds in r²SCAN, since our DFT code can't add it with our PAW files that hold 4f electrons in the core."], "structure": {"cell": {"a": 4.436, "b": 44.608, "c": 4.393}, "sites": [["Nd", "4c", 0, 0.0986, 0.25], ["Nd", "4c", 0, 0.307, 0.25], ["Te", "4c", 0, 0.1731, 0.25], ["Te", "4c", 0, 0.3797, 0.25], ["Te", "4c", 0, 0.5421, 0.25], ["Te", "4c", 0, 0.7501, 0.25], ["Te", "4c", 0, 0.9581, 0.25]], "relaxed_in": "r²SCAN+rVV10", "starting_structure": "a measured one from the Crystallography Open Database"}, "values": {"mean_charges_e": {"Nd": 1.71, "Te": -0.68}, "charges_of_unlike_sites_e": {"Te1": -1.14, "Te2": -1.15, "Te3": -0.3, "Te4": -0.52, "Te5": -0.31}, "mean_basin_volumes_Å3": {"Nd": 20.5, "Te": 35.3}}, "ground_state": {"method": "r²SCAN+rVV10", "program": "our DFT code", "energy_above_hull_meV_per_atom": 1, "magnetic_order_without_4f_moments": "none"}, "run_times": {"this_property": ["Our DFT code, r²SCAN+rVV10 single point with Bader charges (14 atoms, 495 k-points): 49 s on 16 vCPUs (AMD EPYC)."]}}